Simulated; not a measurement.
{"material": "amorphous SiO₂/largely crystalline HfO₂ with an oxide layer of 75% Ta and 25% Li", "family": "dipole layers between amorphous silica and largely crystalline hafnia", "design": {"dopant": "Li", "codopant": "Ta", "share": 75}, "added_cations_1e14_per_cm2": {"Li": 1.81, "Ta": 5.44}, "method": "Learned potentials made this structure. NEP89 quenched the two films, and PET-MAD relaxed them, and then, with every mass set to 25 u, melted the middle of the stack at 5000 K, held it at 3200 K for 4.5 ps, cooled it to 1400 K in 9 ps and then to 100 K, and relaxed it. r²SCAN at 500 eV (PAW, Γ point, dipole correction) then relaxed it for up to 12 steps, towards 0.12 eV/Å. Atoms tagged 0 stayed where the potentials put them, and those tagged 2 moved as one body. The undoped stacks' and crystalline oxides' values were calculated beforehand in the DFT code, with the same PAW files. A threshold shift is the vacuum step of a blank, which is the same stack with a layer of HfO₂, less this stack's.", "check_against_measurements": "This method missed its check: for six elements, differences between mean shifts were 0.32 V off, where 0.25 was allowed and predicting no change gives 0.44. That supports a large change's direction, and not its size. The other quantities are unchecked. No measured shift was compared for Li.", "limits": "There is no silicon channel, gate metal or fixed charge, and the layer was put at the interface by hand. The potentials have no explicit long-range electrostatics. PET-MAD's energies favour large dipoles more than r²SCAN's do, so it probably exaggerates differences between layers. The slab's free faces can set its gap. The melt's height is fixed by an assumed volume for each oxide, which the added thickness mostly repeats.", "note": "This is one small glass. Its step scatters from glass to glass by 0.6 to 1.2 V, depending on the layer, so only the mean of many is a prediction. A state's shares are as the DFT code divides it among the atoms, and another division would give other shares.", "zero_of_the_shifts": "The blank only adds HfO₂ to HfO₂, which should shift nothing, yet its vacuum step lies 0.26 ± 0.05 V from that of the stack with no layer, for an unknown cause. So the zero of these shifts is unsure by about that much, and those from the blank were mostly more negative than the measured ones.", "threshold_shift_of_all_cells_V": {"mean": -0.517, "standard_error": 0.08, "cells": 126, "mean_from_the_stack_with_no_layer": -0.257}, "r2SCAN": {"vacuum_step_hafnia_less_silica_eV": -2.984, "slab_gap_eV": 2.291, "highest_filled_state_shares": {"Si": 0.04, "O": 0.94, "Hf": 0.0, "Ta": 0.0, "Li": 0.02}, "lowest_empty_state_shares": {"Si": 0.0, "O": 0.4, "Hf": 0.59, "Ta": 0.0, "Li": 0.0}, "threshold_shift_V": 1.58, "largest_force_left_eV_per_angstrom": 0.095, "dopants": {"Li": {"effective_coordination_number": 1.81, "oxygen_bond_angstrom": 1.913, "share_of_its_oxygens_on_Si": 0.5, "share_of_its_oxygens_on_Hf": 0.25}, "Ta": {"effective_coordination_number": 4.87, "oxygen_bond_angstrom": 1.928, "share_of_its_oxygens_on_Si": 0.32, "share_of_its_oxygens_on_Hf": 0.52}}, "Si_O_Si_bridges": 43, "oxygens_on_one_Si": 10, "O_O_bonds": 0}, "structure_from_the_learned_potentials": {"cell_angstrom": [10.5, 10.5, 29.0], "elements": "Si O Si O O Si Si O Si O O O O Si O Si O O O O Si O Si O O Si Si Si O O O O Si O O Si O O O Si O O O Si O Si O O O O O O O Si Si O O O O O O O Si Si Si O Si O O Si O O O Hf O O O Hf Hf O Hf O O O O O O O O O O Hf O O O Hf O O O Hf O O O O O Hf O O O Hf O Hf O Hf Hf O Hf O O O O O Hf Hf O Hf Hf O O O Hf O Hf Hf O O Hf O O O Hf O Hf Hf Ta O Li O Ta O O O O Ta O Ta O O O Ta O O O O O Ta O Li", "tags": "000011000110111111111010000111101010110101001101010011001110000000001100122111212212122122211111112122112221221221221211122211112212211221222111111111111111111111111111", "positions_angstrom": [[4.75, 7.036, 8.572], [2.42, 5.132, 5.826], [0.911, 1.338, 6.091], [9.968, 1.146, 5.322], [8.108, 0.595, 11.932], [7.352, 5.685, 9.256], [4.015, 5.354, 6.203], [6.361, 6.863, 8.782], [9.177, 10.267, 5.755], [9.993, 7.839, 9.382], [5.459, 0.932, 11.87], [8.077, 5.046, 7.924], [0.01, 10.372, 14.681], [4.082, 0.767, 10.957], [6.378, 4.678, 10.107], [9.456, 7.332, 10.809], [2.905, 4.415, 10.144], [8.871, 8.766, 11.344], [4.517, 0.831, 9.383], [1.927, 8.752, 9.661], [1.494, 4.664, 9.332], [4.184, 5.686, 7.812], [3.032, 8.341, 10.791], [8.884, 2.545, 8.036], [4.571, 6.675, 5.415], [6.017, 2.934, 6.178], [1.333, 4.062, 6.419], [6.906, 1.469, 11.339], [2.527, 7.445, 12.051], [6.529, 5.44, 12.777], [3.546, 9.791, 11.333], [9.097, 10.41, 7.395], [0.336, 0.838, 13.439], [2.568, 8.235, 5.435], [3.064, 1.993, 11.313], [8.727, 3.839, 7.063], [8.326, 6.236, 10.43], [6.982, 1.314, 9.725], [7.56, 3.459, 5.974], [7.008, 5.22, 14.308], [10.188, 4.301, 6.426], [7.112, 2.992, 11.866], [1.618, 2.688, 5.585], [0.97, 7.788, 8.787], [1.515, 6.27, 8.951], [9.335, 10.311, 11.195], [4.386, 8.223, 7.511], [0.191, 0.055, 12.043], [6.209, 0.022, 7.43], [9.651, 0.564, 9.787], [0.701, 8.116, 7.253], [10.209, 9.089, 5.234], [0.249, 4.139, 10.138], [3.126, 3.624, 11.507], [6.171, 10.5, 5.8], [0.667, 1.459, 7.69], [0.028, 6.681, 11.824], [4.632, 3.924, 12.005], [4.168, 7.464, 10.019], [5.818, 1.536, 5.339], [7.659, 10.104, 5.225], [1.819, 3.884, 7.941], [4.148, 8.184, 5.889], [5.887, 1.155, 8.54], [1.2, 8.951, 5.948], [4.926, 4.071, 5.786], [9.696, 1.158, 8.281], [5.078, 9.391, 5.299], [8.398, 4.364, 14.127], [6.15, 4.309, 11.661], [1.77, 10.483, 5.96], [5.759, 2.565, 7.749], [8.211, 6.615, 17.579], [4.356, 2.515, 23.351], [0.356, 9.519, 21.763], [3.63, 3.021, 14.88], [9.494, 4.564, 19.496], [4.369, 6.084, 19.648], [7.022, 7.765, 22.248], [6.412, 9.7, 16.016], [4.359, 6.014, 23.35], [3.213, 0.766, 23.773], [0.637, 2.193, 18.761], [5.655, 7.764, 23.721], [9.657, 8.149, 15.997], [0.358, 6.017, 21.762], [5.606, 9.518, 21.764], [9.898, 2.198, 13.411], [0.403, 4.265, 23.717], [8.132, 2.515, 21.959], [8.134, 6.016, 21.957], [9.459, 6.107, 15.926], [4.042, 5.141, 16.998], [1.953, 8.448, 16.436], [5.68, 2.307, 17.417], [2.6, 6.526, 16.557], [9.08, 0.575, 20.269], [4.298, 3.814, 19.491], [8.462, 4.266, 23.77], [0.611, 5.77, 19.224], [5.604, 2.517, 21.764], [3.214, 7.766, 23.772], [0.669, 5.918, 17.162], [2.576, 6.405, 18.775], [0.353, 2.514, 21.76], [9.608, 2.514, 23.347], [3.212, 4.266, 23.775], [7.593, 9.332, 18.163], [5.654, 4.264, 23.72], [9.61, 9.514, 23.351], [2.812, 0.8, 20.142], [9.607, 6.014, 23.348], [0.406, 0.766, 23.72], [7.954, 6.055, 19.459], [1.771, 4.266, 22.247], [2.884, 9.516, 21.96], [6.637, 7.846, 16.92], [5.606, 6.015, 21.763], [9.307, 0.567, 16.878], [7.41, 7.823, 20.254], [6.935, 4.348, 20.155], [8.464, 0.767, 23.775], [4.358, 9.516, 23.349], [7.021, 0.766, 22.249], [4.085, 7.976, 20.176], [8.992, 9.183, 19.669], [7.369, 0.695, 17.129], [1.884, 0.295, 16.681], [2.881, 2.516, 21.962], [2.885, 6.014, 21.96], [6.004, 2.666, 19.478], [5.654, 0.767, 23.722], [1.771, 0.765, 22.245], [4.339, 9.939, 20.093], [4.471, 7.834, 16.494], [8.133, 9.516, 21.967], [1.773, 7.766, 22.246], [4.332, 10.116, 18.108], [8.464, 7.763, 23.774], [0.405, 7.767, 23.719], [7.02, 4.266, 22.246], [1.71, 4.26, 20.147], [9.526, 2.43, 19.748], [2.506, 2.599, 19.225], [2.229, 1.809, 15.498], [3.962, 0.306, 15.208], [5.716, 0.118, 14.439], [5.99, 4.324, 15.201], [3.576, 9.578, 16.521], [9.8, 7.187, 19.709], [1.88, 1.285, 13.703], [3.036, 2.617, 17.277], [5.911, 6.536, 18.518], [9.141, 2.886, 15.15], [7.339, 6.576, 15.183], [0.079, 9.66, 16.545], [0.027, 9.329, 18.407], [2.043, 4.343, 12.556], [9.126, 4.156, 16.514], [1.496, 6.108, 13.04], [2.617, 6.294, 14.589], [7.63, 1.829, 15.408], [7.848, 2.214, 18.624], [5.962, 0.736, 20.033], [0.099, 5.943, 14.308], [4.669, 3.553, 16.333], [0.593, 2.632, 15.668], [9.924, 3.521, 11.6]]}, "structure_after_r2SCAN": {"cell_angstrom": [10.5, 10.5, 29.0], "elements": "Si O Si O O Si Si O Si O O O O Si O Si O O O O Si O Si O O Si Si Si O O O O Si O O Si O O O Si O O O Si O Si O O O O O O O Si Si O O O O O O O Si Si Si O Si O O Si O O O Hf O O O Hf Hf O Hf O O O O O O O O O O Hf O O O Hf O O O Hf O O O O O Hf O O O Hf O Hf O Hf Hf O Hf O O O O O Hf Hf O Hf Hf O O O Hf O Hf Hf O O Hf O O O Hf O Hf Hf Ta O Li O Ta O O O O Ta O Ta O O O Ta O O O O O Ta O Li", "tags": "000011000110111111111010000111101010110101001101010011001110000000001100122111212212122122211111112122112221221221221211122211112212211221222111111111111111111111111111", "positions_angstrom": [[4.75, 7.036, 8.572], [2.42, 5.132, 5.826], [0.911, 1.338, 6.091], [9.968, 1.146, 5.322], [8.15, 0.605, 11.944], [7.374, 5.702, 9.243], [4.015, 5.354, 6.203], [6.361, 6.863, 8.782], [9.177, 10.267, 5.755], [10.005, 7.902, 9.393], [5.508, 0.943, 11.865], [8.077, 5.046, 7.924], [0.231, 10.418, 14.593], [4.125, 0.805, 10.952], [6.442, 4.669, 10.097], [9.483, 7.35, 10.806], [2.976, 4.485, 10.111], [8.914, 8.767, 11.405], [4.531, 0.825, 9.379], [1.947, 8.77, 9.625], [1.534, 4.671, 9.329], [4.184, 5.686, 7.812], [3.064, 8.409, 10.746], [8.884, 2.545, 8.036], [4.571, 6.675, 5.415], [6.017, 2.934, 6.178], [1.333, 4.062, 6.419], [6.955, 1.479, 11.323], [2.576, 7.531, 12.021], [6.697, 5.48, 12.733], [3.549, 9.849, 11.324], [9.097, 10.41, 7.395], [0.534, 0.862, 13.33], [2.568, 8.235, 5.435], [3.157, 2.069, 11.276], [8.727, 3.839, 7.063], [8.355, 6.269, 10.405], [6.998, 1.318, 9.716], [7.56, 3.459, 5.974], [7.309, 5.288, 14.216], [10.188, 4.301, 6.426], [7.15, 2.988, 11.88], [1.618, 2.688, 5.585], [0.97, 7.788, 8.787], [1.504, 6.276, 8.955], [9.374, 10.311, 11.195], [4.386, 8.223, 7.511], [0.275, 0.041, 11.978], [6.209, 0.022, 7.43], [9.647, 0.561, 9.785], [0.701, 8.116, 7.253], [10.209, 9.089, 5.234], [0.328, 4.124, 10.17], [3.222, 3.692, 11.466], [6.171, 10.5, 5.8], [0.667, 1.459, 7.69], [0.095, 6.672, 11.761], [4.71, 4.024, 11.998], [4.196, 7.498, 10.019], [5.818, 1.536, 5.339], [7.659, 10.104, 5.225], [1.819, 3.884, 7.941], [4.148, 8.184, 5.889], [5.887, 1.155, 8.54], [1.2, 8.951, 5.948], [4.926, 4.071, 5.786], [9.696, 1.158, 8.281], [5.078, 9.391, 5.299], [8.655, 4.38, 13.975], [6.244, 4.336, 11.655], [1.77, 10.483, 5.96], [5.759, 2.565, 7.749], [8.475, 6.727, 17.492], [4.799, 2.696, 23.222], [0.799, 9.699, 21.634], [3.911, 3.179, 14.747], [9.872, 4.741, 19.405], [4.68, 6.253, 19.538], [7.465, 7.945, 22.119], [6.592, 9.847, 15.958], [4.802, 6.194, 23.221], [3.656, 0.946, 23.644], [0.978, 2.364, 18.652], [6.098, 7.944, 23.591], [10.014, 8.257, 16.029], [0.801, 6.198, 21.633], [6.049, 9.698, 21.635], [10.123, 2.233, 13.3], [0.846, 4.445, 23.588], [8.575, 2.695, 21.83], [8.577, 6.196, 21.828], [9.769, 6.221, 15.922], [4.339, 5.27, 16.886], [2.297, 8.589, 16.28], [5.982, 2.434, 17.318], [2.914, 6.655, 16.399], [9.383, 0.764, 20.162], [4.656, 3.975, 19.35], [8.905, 4.446, 23.641], [0.993, 5.951, 19.136], [6.046, 2.697, 21.635], [3.657, 7.946, 23.643], [1.007, 6.02, 17.081], [2.922, 6.625, 18.66], [0.796, 2.694, 21.631], [10.051, 2.694, 23.218], [3.655, 4.446, 23.646], [7.954, 9.466, 18.016], [6.097, 4.445, 23.591], [10.053, 9.695, 23.222], [3.177, 0.971, 20.029], [10.05, 6.194, 23.218], [0.849, 0.947, 23.59], [8.321, 6.227, 19.37], [2.214, 4.446, 22.118], [3.327, 9.697, 21.831], [6.916, 7.963, 16.779], [6.049, 6.195, 21.634], [9.62, 0.724, 16.775], [7.782, 8.006, 20.131], [7.324, 4.513, 20.031], [8.907, 0.948, 23.646], [4.801, 9.696, 23.22], [7.464, 0.946, 22.12], [4.412, 8.116, 20.168], [9.35, 9.37, 19.516], [7.672, 0.832, 17.026], [2.218, 0.425, 16.511], [3.324, 2.697, 21.833], [3.328, 6.195, 21.831], [6.357, 2.84, 19.341], [6.097, 0.947, 23.593], [2.214, 0.945, 22.116], [4.682, 10.08, 19.971], [4.774, 7.927, 16.271], [8.576, 9.696, 21.837], [2.216, 7.946, 22.117], [4.572, 10.15, 17.999], [8.907, 7.943, 23.645], [0.848, 7.947, 23.589], [7.463, 4.446, 22.117], [2.122, 4.442, 20.023], [9.856, 2.611, 19.608], [2.848, 2.75, 19.084], [2.541, 1.923, 15.299], [4.276, 0.501, 15.056], [6.044, 0.339, 14.288], [6.319, 4.415, 15.164], [3.933, 9.702, 16.332], [10.165, 7.371, 19.571], [2.092, 1.28, 13.573], [3.335, 2.726, 17.146], [6.183, 6.783, 18.407], [9.423, 2.958, 15.051], [7.658, 6.654, 15.078], [0.423, 9.81, 16.458], [0.43, 9.566, 18.345], [2.135, 4.366, 12.531], [9.408, 4.246, 16.405], [1.605, 6.152, 12.943], [2.776, 6.325, 14.485], [7.889, 1.91, 15.299], [8.189, 2.386, 18.485], [6.26, 0.903, 19.84], [0.25, 6.05, 14.242], [4.946, 3.668, 16.228], [0.902, 2.751, 15.497], [10.064, 3.52, 11.656]]}, "run_times": ["melt and quench of 2 cells with the learned potential PET-MAD, 64 runs (168 atoms): 2,199 to 11,601 s each on 4 vCPUs (AMD EPYC, Intel Xeon).", "r²SCAN relaxation, 127 runs (168 atoms): 124 to 690 s each on 16 vCPUs (AMD EPYC, Intel Xeon).", "HSE06 single point, 4 runs (168 atoms): 436 to 1,161 s each on 16 vCPUs (AMD EPYC, Intel Xeon)."]}